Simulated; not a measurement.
{"formula": "La4Al2O9", "space_group": "P2_1/c", "property": "point defect", "of": {"defect": "Al vacancy", "site": ["Al", "4e", 0.1503, 0.1937, 0.6229]}, "method": {"name": "r²SCAN supercell at one k-point, searched from several starting structures in PBEsol, corrected for its size, and set against HSE06's band edges", "program": "VASP 6.6.1, with our DFT code for the band edges and the permittivity, and pydefect 0.10.1 for the correction"}, "notes": ["The remaining notes are on the crystal's structure and ground state.", "The gap in r²SCAN is typically 20 to 30% too narrow, by our tests."], "caution": "Some of these results are doubtful; see the notes after them.", "values": {"host_band_gap_eV": 5.71, "stable_charges": [3, 2, 1, 0, -1, -3], "transition_levels": [{"charges": "+3/+2", "above_valence_band_eV": 0.99, "below_conduction_band_eV": 4.73}, {"charges": "+2/+1", "above_valence_band_eV": 1.39, "below_conduction_band_eV": 4.32}, {"charges": "+1/0", "above_valence_band_eV": 1.67, "below_conduction_band_eV": 4.05}, {"charges": "0/-1", "above_valence_band_eV": 2.01, "below_conduction_band_eV": 3.71}, {"charges": "-1/-3", "above_valence_band_eV": 2.32, "below_conduction_band_eV": 3.4}], "formation_energy_with_fermi_level_at_valence_band_top_eV": {"+3": -0.04, "+2": 0.95, "+1": 2.34, "0": 4.01, "-1": 6.01, "-2": 8.56, "-3": 10.65}, "formation_energy_with_fermi_level_in_mid_gap_eV": 2.08, "growth_for_these_energies": {"favours_the_defect": "most", "chemical_potentials_from_elements_at_0_K_eV": {"Al": -7.23}, "in_equilibrium_with": ["the phases into which the crystal would decompose, in its place", "O₂ gas at 1000 K and 1 bar", "solid La₂O₃ from the Materials Project", "solid LaAlO₃ from the Materials Project"]}, "opposite_growth": {"chemical_potentials_from_elements_at_0_K_eV": {"Al": -0.43}, "in_equilibrium_with": ["the phases into which the crystal would decompose, in its place", "solid La₂O₃ from the Materials Project", "solid LaAlO₃ from the Materials Project", "solid LaAl₂ from the Materials Project"], "adds_to_formation_energy_eV": 6.8}, "unpaired_electrons": {"+3": null, "+2": 1, "+1": 0, "0": 1, "-1": 0, "-3": 0}, "capture_of_a_carrier": {"charge_before": -1, "captures": "electron", "zero_phonon_line_eV": 3.17, "relaxation_energy_eV": 3.55, "mean_phonon_energy_meV": null, "huang_rhys_factor": null, "classical_barrier_to_nonradiative_capture_eV": null, "emission_peak_if_radiative_eV": null, "emission_width_at_300_K_eV": null}}, "structure": {"cell": {"a": 7.946, "b": 11.087, "c": 11.449, "beta": 109.82}, "sites": [["La", "4e", 0.0246, 0.0943, 0.2922], ["La", "4e", 0.1667, 0.6256, 0.5737], ["La", "4e", 0.3369, 0.1262, 0.9173], ["La", "4e", 0.4721, 0.5811, 0.188], ["Al", "4e", 0.1503, 0.1937, 0.6229], ["Al", "4e", 0.2721, 0.6957, 0.8689], ["O", "4e", 0.0633, 0.7392, 0.8778], ["O", "4e", 0.0703, 0.0079, 0.8981], ["O", "4e", 0.1374, 0.2284, 0.4708], ["O", "4e", 0.2029, 0.0445, 0.6748], ["O", "4e", 0.2694, 0.7172, 0.2388], ["O", "4e", 0.281, 0.2156, 0.2471], ["O", "4e", 0.279, 0.5443, 0.8268], ["O", "4e", 0.4146, 0.7336, 0.0172], ["O", "4e", 0.4252, 0, 0.1064]], "relaxed_in": "r²SCAN", "starting_structure": "a calculated one from the Materials Project"}, "ground_state": {"method": "r²SCAN", "program": "our DFT code", "energy_above_hull_meV_per_atom": 12, "magnetic_order": "none"}, "notes_on_the_results": {"notes": ["Charges from +3 to −3 were calculated, in a supercell of 120 atoms whose images lie 11.5 Å apart. There, at one mean-value k-point, away from Γ, VASP relaxed 60 defect structures with PBEsol, and then, with r²SCAN, the best at each charge that the defect held. A relaxation stops, often at its first step in the second functional, once it is predicted to gain under 4 meV more in the first or 8 meV in the second, and that gain is counted. One that runs out of steps may have up to 50 meV left. The size correction (after Kumagai and Oba) uses a static permittivity of 13.2 to 17.8 by axis. Of two sites it is on the one that is lowest at a charge of −3, by 0.01 eV in PBEsol. Its other charges were started only there, and on another site its levels may differ.", "Aligned by the mean electrostatic potential, HSE06's valence-band top lies 0.71 eV below r²SCAN's, and its conduction-band bottom 0.25 eV above r²SCAN's, whose gap is 4.76 eV with the supercell's settings. Unless it is said below, a deep level stays put while those edges move, so its depth changes by that edge's shift.", "The level (−1/−3) takes more than one electron at once (negative U), and there the charge −2 lies 0.23 eV higher.", "At a charge of −3, its 4 nearest O (at first 1.76 Å away) move by 0.2 to 0.5 Å outwards. At a charge of −1, one O atom nearby moves 1.9 Å, and then has 1 O at 1.48 Å. At a charge of 0, with one unpaired electron and 91% of the atoms' spin on two O, one O atom nearby moves 1.9 Å, and then has 1 O at 1.35 Å. At a charge of +1, one O atom nearby moves 2.1 Å, into the empty site, and then has 2 O at 1.44 to 1.48 Å. At a charge of +2, with one unpaired electron and 90% of the atoms' spin on three O, one O atom nearby moves 2.0 Å, into the empty site, and then has 2 O at 1.35 to 1.38 Å.", "These energies put the crystal 12 meV per atom above its competing phases of other formulas, which is within the functional's error, so it is taken as level with them, which narrows the chemical potentials' range or fixes them.", "At a charge of −1 the defect can capture an electron from the conduction-band bottom, which frees 3.17 eV. The atoms then rearrange, by 9.4 amu^½ Å in mass-weighted distance, and give 3.55 eV to phonons, which is more than that, so it gives off no light. Of that relaxation, 0.24 eV is the correction for the cell's size, mostly for the ions' polarisation beyond it. The motion and its forces are only those within the cell. An atom moves by 1.5 Å or more, so that distance is too long if a like site lies nearer. By the forces that set off that motion, the phonons' mean energy is 12 meV, and so the Huang–Rhys factor is 307. The two states' parabolas cross 0.01 eV up, which is the classical barrier to capture without light. Any error in HSE06's gap passes into these energies. This capture is at the level (−1/−2), 2.55 eV above the valence-band top and 3.17 eV below the conduction-band bottom. That isn't among the levels above, since the state at a charge of −2 misses being stable by 0.23 eV where it comes nearest. In that state, with one unpaired electron and 75% of the atoms' spin on one O, its 4 nearest O (at first 1.76 Å away) move by 0.1 to 0.5 Å outwards. One pair of parabolas doesn't describe so long a move, so the phonons' energy, the Huang–Rhys factor and the barrier can't be trusted. In our tests in GaN, this method's emission peaks were 0.15 to 0.9 eV too low.", "At a charge of −1 or above, the vacancy's holes can bond the anions around it in many ways. So further starting structures brought those anions together, or moved one towards the empty site. The most promising new structures, if any, were also relaxed in r²SCAN, and count where it finds them clearly lower. A still lower one isn't ruled out. The spin isn't settled, since with two unpaired electrons the charge of +3 lies only about 0.10 eV higher than with none. Much of the conduction-band bottom lies on La, whose 4f levels r²SCAN misplaces, so the defect's levels are less sure than usual.", "O₂ is taken as no richer than at 1000 K and 1 bar, and all else is at 0 K. With the Fermi level less than 0.01 eV above the valence-band top, or less than 2.17 eV below the conduction-band bottom, its energy is below zero, so it would form until it had pushed the Fermi level back.", "Its structure at a charge of +3 isn't described here, and may differ by bonds that are broken or made. Each charge's spin was chosen at a k-point that splits degenerate levels, and in PBEsol unless another came close there, so a higher one may be the true one. Only the nearest neighbours are listed, so longer bonds may be left out. HSE06 often makes so wide a gap too narrow, by a few tenths of an eV or, in the widest, by over 2 eV, so levels may lie further from one edge or both than is given, and one just inside the true gap may be missed. The edges' error also passes into the formation energies of charged states, and of those with a shallow or localised carrier."], "on_the_method": {"known_error": "This sort of defect wasn't checked systematically, but donors' levels deeper than 0.1 eV were 0.4 eV from measured ones on average, and anion vacancies' 0.6 eV; formation energies were 0.5 eV off for Schottky and Frenkel pairs, nearly all in halides, and a like calculation of neutral oxygen vacancies was 0.8 eV off."}}, "run_times": {"this_property": ["Our DFT code, r²SCAN single point (60 atoms, 12 k-points): 15 s on 16 vCPUs (AMD EPYC).", "Our DFT code, HSE06 single point with band energies (60 atoms, 6 k-points, bands at 1 k-point): 7.9 min on 32 vCPUs (AMD EPYC).", "Our DFT code, r²SCAN single point with band energies (60 atoms, 24 k-points, bands at 4 k-points): 22 s on 16 vCPUs (AMD EPYC).", "Our DFT code, r²SCAN DFPT Γ-point phonons, permittivity and Born charges with their ground state (60 atoms, 12 k-points, further k-points of its own for the field's response): 6.8 min on 16 vCPUs (AMD EPYC).", "pydefect, finite-size charge corrections, 70 runs: 2 to 4 s each on 4 vCPUs, summing to 3.0 min.", "Its runs, timed or not, include those on the perfect crystal, and any on an element, but not those behind its hull of competing phases."]}}